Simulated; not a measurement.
{"formula": "GaAl2P3", "space_group": "Cc", "property": "vacancy", "of": {"defect": "P vacancy", "site": ["P", "4a", 0.3749, 0.4168, 0.1252], "charge": 0}, "method": {"name": "r²SCAN supercell, relaxed in a fixed cell", "program": "dft", "known_error": "In 25 pure metals the vacancy's energy was 0.3 eV from the measured one on average and up to 1.1 eV off, and five vacancies other than O's in compounds with a gap were 0.2 to 1.1 eV too low; no alloy or metallic compound was checked, and of magnetic compounds only two oxides, whose O vacancies were 0.3 and 0.9 eV too high."}, "notes": ["It is in a supercell of 60 atoms that repeats every 10.9 Å.", "In the compound the chemical potential of P is at most its element's, and wherever it is lower, the vacancy costs less by as much.", "Only the neutral defect was calculated, though in a crystal with a gap a charged one may cost less.", "An element's sites are numbered in the order in which the structure lists them.", "The remaining notes are on the crystal's structure and ground state.", "The gap in r²SCAN is typically 20 to 30% too narrow, by our tests."], "values": {"formation_energy_with_its_atom_put_in_its_element_eV": 4.33, "the_same_with_no_atom_moved_eV": 4.59, "element_as": "black P (space group Cmce; measured enthalpies usually start from red P or else from white P, which lies higher)", "change_of_net_moment_muB": 1.0}, "structure": {"cell": {"a": 6.702, "b": 11.606, "c": 6.701, "beta": 109.48}, "sites": [["Ga", "4a", 0, 0.083, 0], ["Al", "4a", 0.0002, 0.2499, 0.5001], ["Al", "4a", 0.4996, 0.0834, 0.5], ["P", "4a", 0.3749, 0.4168, 0.1252], ["P", "4a", 0.3752, 0.2503, 0.6251], ["P", "4a", 0.3749, 0.0834, 0.125]], "relaxed_in": "r²SCAN", "starting_structure": "a calculated one from the Alexandria database"}, "ground_state": {"method": "r²SCAN", "program": "dft", "energy_above_hull_meV_per_atom": 3, "magnetic_order": "none"}, "notes_on_the_results": {"notes": ["Of the sites that DFT relaxed, the cheapest is P1.", "Relaxing moves the nearest atoms: 2 Ga by 0.17 Å inwards on average; 2 Al by 0.19 Å inwards on average. The only distance that shortens by 0.4 Å or more, to under 3.6 Å, is Al–Ga, from 3.87 to 3.41 Å.", "The crystal's gap in r²SCAN is 1.92 eV, and the vacancy leaves 1.0 electrons in it, about 1.0 eV above the valence band. Its empty levels lie down to about 0.3 eV under the conduction band.", "A learned potential (PET-OMat) gave DFT its first guesses, and found no other low minimum by pushing the atoms around this vacancy. Also relaxed: P3, 0.15 eV higher (its largest move is Ga's 0.30 Å, its shortest new contact is Al–Ga at 3.32 Å and its highest filled level lies about 1.0 eV above the valence band); P2, 0.15 eV higher (its largest move is Al's 0.26 Å and its highest filled level lies about 1.1 eV above the valence band)."]}, "run_times": {"this_property": ["The learned potential PET-OMat, relaxations of a supercell with a vacancy (59 atoms, 3 defect positions): 33 s on 16 vCPUs (Intel Xeon).", "r²SCAN relaxation in a fixed cell, 7 runs (6 k-points): from 21 s (60 atoms, 4 steps) to 48 s (59 atoms, spin-polarised, 5 steps) on 16 vCPUs (AMD EPYC), summing to 4.0 min.", "r²SCAN single point, 12 runs (59 atoms, spin-polarised): from 21 s (6 k-points) to 65 s (18 k-points) on 16 vCPUs (AMD EPYC), summing to 6.9 min.", "r²SCAN single point, 2 runs (12 atoms): 9 s (30 k-points) and 9 s (90 k-points) on 4 vCPUs.", "Together these used 3.1 vCPU-hours.", "Its runs, timed or not, include those on the perfect crystal, but not any shared ones behind its element's energy."]}}